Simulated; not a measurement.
{"formula": "Li4CoF6", "space_group": "Cmcm", "property": "effective masses", "method": {"name": "r²SCAN+U without spin–orbit coupling or phonons, as the bare bands' conductivity masses, averaged over each edge's carriers at 300 K", "program": "The DFT code and BoltzTraP2 26.3.1"}, "notes": ["A carrier's mass is the harmonic mean over directions.", "The distance to the next band is the least at one k-point, among the states within 0.1 eV of the edge.", "A density-of-states mass is that of one band with both spins which would hold as many carriers.", "The moments are held in their order, which a real crystal may have lost at 300 K. Another order, even of nearly the same energy, can halve or double a heavy mass.", "Values are capped at 50 mₑ. A heavier mass is only rough, and the interpolation's noise can make it far too light.", "These masses can depend strongly on the U, and with the same U two codes differed by a quarter in one of our tests. Real carriers in such a crystal may hop as small polarons, which are left out.", "Coordinates of k are in the reciprocal axes of the conventional cell.", "The remaining notes are on the crystal's structure and ground state.", "In our tests on five chlorides and bromides, the gap in r²SCAN with a U was up to 1.5 eV too narrow. We have tested no fluoride, whose gap may be several eV too narrow.", "r²SCAN+U can choose the wrong magnetic order, or give one to a crystal that really has none."], "caution": "Some of these results are doubtful; see the notes after them.", "structure": {"cell": {"a": 2.82, "b": 9.385, "c": 14.564}, "sites": [["Li", "8f", 0, 0.104, 0.124], ["Li", "8f", 0, 0.3633, 0.041], ["Co", "4c", 0, 0.8547, 0.25], ["F", "4a", 0, 0, 0], ["F", "4c", 0, 0.1986, 0.25], ["F", "8f", 0, 0.2731, 0.5818], ["F", "8f", 0, 0.4546, 0.1642]], "relaxed_in": "r²SCAN+U (U = 2.3 eV on Co)", "starting_structure": "a calculated one from the Alexandria database"}, "values": {"electron_mass_mₑ": 44, "electron_masses_by_direction_mₑ": {"along a": 18, "along c": "over 50", "along b": "over 50"}, "electron_density_of_states_mass_mₑ": 14, "effective_density_of_conduction_states_at_300_K_per_cm3": 1.3e+21, "conduction_bottom_at": "Γ", "distance_to_the_next_conduction_band_of_its_spin_eV": 0.0, "distance_to_the_conduction_bottom_of_the_other_spin_eV": 1.55, "hole_mass_mₑ": 14, "hole_masses_by_direction_mₑ": {"along a": 4.9, "along b": "over 50", "along c": "over 50"}, "hole_density_of_states_mass_mₑ": 15, "effective_density_of_valence_states_at_300_K_per_cm3": 1.4e+21, "valence_top_at": "zone-boundary point k = (0.5, 0.5, 0)", "distance_to_the_next_valence_band_of_its_spin_eV": 0.0, "distance_to_the_valence_top_of_the_other_spin_eV": 1.02}, "ground_state": {"method": "r²SCAN+U", "program": "dft", "energy_above_hull_meV_per_atom": 37, "magnetic_order": "ferromagnetic", "kind_of_order_is_decided_in_this_method": false}, "notes_on_the_results": {"notes": ["Electrons, whose edge lies at Γ: 17.7 mₑ along a, 170 along c and 180 along b, with a harmonic mean of 44.1. Their density-of-states mass, that of one band with both spins which would hold as many carriers as all their valleys do, is 13.7 mₑ. At the edge's own wavevector, the next band of its spin lies 0.02 eV higher. Among the states within 0.1 eV of the edge, that vertical distance falls to zero. The other spin's edge lies about 1.55 eV higher.", "Holes, whose edge lies at the zone-boundary point k = (0.5, 0.5, 0): 4.87 mₑ along a, 190 along b and over 1200 along c, with a harmonic mean of 14.2. Their density-of-states mass, that of one band with both spins which would hold as many carriers as all their valleys do, is 14.7 mₑ. Two bands of one spin meet at the edge, to within 5 meV. The other spin's edge lies about 1.02 eV lower.", "The remaining notes are on the crystal's structure and ground state.", "The magnetic order is undecided, since the lowest states are too close to rank with confidence."], "on_the_method": {"known_error": "We have no test on magnets or on bands as narrow as its electrons' and holes', whose masses depend strongly on the functional and the U, and whose real carriers often hop as small polarons."}}, "run_times": {"this_property": ["r²SCAN+U single point with band energies, 5 runs (22 atoms, 216 k-points, spin-polarised): from 13 s (bands at 72 k-points) to 63 s (bands at 320 k-points) on 16 vCPUs, summing to 2.9 min.", "BoltzTraP2, band interpolation and Boltzmann transport (22 atoms, 8 bands, 192 irreducible k-points): 5 s on 4 vCPUs (Intel Xeon).", "Together these used 46 vCPU-minutes."]}}